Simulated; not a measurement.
{"formula": "Zr2TiNi3PdAs4", "space_group": "Pm", "property": "plasma frequency and Fermi velocity", "method": {"name": "r²SCAN", "program": "The DFT code and BoltzTraP2 26.3.1", "known_error": "In our tests on 28 metals, its plasma frequencies missed the measured ones by 13% in the median and were mostly too high, most of all in the magnets Fe and FeSn, at 1.7 and 2.6 times the measured."}, "notes": ["BoltzTraP2 interpolated the bands from 819 irreducible k-points. The sums over the Fermi surface are at 300 K, without spin–orbit coupling. The plasma frequency is Drude's, unscreened. All electrons are taken to have one mean free path λ, which isn't calculated. Correlations that make electrons heavier are left out."], "caution": "Some of these results are doubtful; see the notes after them.", "structure": {"cell": {"a": 6.494, "b": 3.799, "c": 7.264, "beta": 90.18}, "sites": [["Zr", "1a", 0, 0, 0], ["Zr", "1b", 0.4565, 0.5, 0.5061], ["Ti", "1a", 0.5155, 0, 0.1244], ["Ni", "1a", 0.604, 0, 0.7612], ["Ni", "1b", 0.3575, 0.5, 0.8763], ["Ni", "1b", 0.819, 0.5, 0.2537], ["Pd", "1a", 0.1219, 0, 0.3826], ["As", "1a", 0.2315, 0, 0.7088], ["As", "1a", 0.7389, 0, 0.4367], ["As", "1b", 0.2361, 0.5, 0.1791], ["As", "1b", 0.7193, 0.5, 0.9257]], "relaxed_in": "r²SCAN", "starting_structure": "a calculated one from the Open Quantum Materials Database"}, "values": {"plasma_frequency_eV": 1.02, "rms_fermi_velocity_1e5_m_per_s": 1.96, "resistivity_times_mean_free_path_1e-16_ohm_m2": 103, "lowest_plasma_frequency_eV": 0.86, "highest_plasma_frequency_eV": 1.1, "resistivity_times_mean_free_path_along_best_axis_1e-16_ohm_m2": 89.2, "resistivity_times_mean_free_path_along_worst_axis_1e-16_ohm_m2": 143}, "ground_state": {"method": "r²SCAN", "program": "dft", "energy_above_hull_meV_per_atom": 39, "magnetic_order": "none"}, "notes_on_the_results": {"notes": ["The plasma frequency is 0.86 eV along [101] and 1.10 across that direction, with a root mean square of 1.02. On their own k-mesh, these sums have 0.17 states per eV and atom at the Fermi level.", "The resistivity times λ is 89.2 × 10⁻¹⁶ Ω m² at 6° from [10−1], 92.3 along b and 143 along [101], with a harmonic mean of 103.", "In this method it has few carriers, whose number rests on a slight overlap of the bands, so these figures are only rough."]}, "run_times": {"this_property": ["r²SCAN single point with band energies, 5 runs (11 atoms, 252 k-points): from 19 s (bands at 310 k-points) to 1.8 min (bands at 819 k-points) on 16 vCPUs, summing to 4.4 min.", "BoltzTraP2, band interpolation and Boltzmann transport, 3 runs (11 atoms, 4 bands): from 4 s (120 irreducible k-points) to 6 s (819 irreducible k-points) on 4 vCPUs (AMD EPYC), summing to 14 s.", "Together these used 71 vCPU-minutes."]}}